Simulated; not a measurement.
{"formula": "U4Al7Si5", "space_group": "I4/mmm", "property": "surface energy and work function", "of": {"face": "(1 0 1)", "terminations": ["Al2Si2, with 2 Al at 0.94 Å beneath it as cut", "2 Al, with 2 U at 0.10 Å beneath it as cut"]}, "method": {"name": "r²SCAN on a slab", "program": "dft", "known_error": "In our r²SCAN tests on four faces of Fe and Ni, work functions were 0.25 to 1.0 eV too low, and Fe's mean surface energy matched measurement; other magnets' are untested."}, "notes": ["The slab was started in the crystal's magnetic order, and no other was tried at the face.", "Its f electrons can settle in other orbitals than the crystal's, which isn't checked directly. In our tests that moved a metal's surface energy by about 0.1 J/m², and made an oxide's far too high.", "The surface stress is rough: in our test on one face of a metal, it went from 0.8 to 1.9 N/m with the mesh and the thickness.", "The moments are sizes, for each element's outermost atoms, however deep those lie. Each is within a sphere whose radius is about 0.4 of its atom's shortest bond, so a change in that bond at the face changes the value by that alone.", "The cut breaks 20.5 U–Al (2.97 to 3.06 Å), 11.5 Al–Si (2.76 to 3.04 Å), 8.9 Al–Al (2.90 to 3.00 Å), 5.1 U–Si (2.90 Å) and 2.6 Si–Si (2.67 Å) bonds per nm², for the two new faces together.", "The slab's two sides differ, so its energy and stress are their means, and any pair of numbers is in the order of the terminations.", "The slab is bare and stoichiometric. A learned potential (PET-OMat) chose its cut and starting positions, from which r²SCAN relaxed it, with its middle held. A reconstruction may have been missed, and no other thickness was tried.", "The values leave out spin–orbit coupling.", "The remaining notes are on the crystal's structure and ground state.", "A partly filled 5f shell has several states in r²SCAN, and a calculation can end in one that is up to 0.1 eV per atom above the lowest, with another gap and another ranking of the magnetic orders. In our tests, r²SCAN's volumes for metals with moments on uranium ran from 4% too small to 7% too large.", "DFT can miss strong correlation in the 5f bands of uranium, so the real states at the Fermi level may be quite different.", "r²SCAN can give a metal moments that are too large, or that the real one lacks, and can choose the wrong order."], "caution": "Some of these results are doubtful; see the notes after them.", "values": {"mean_surface_energy_J_per_m2": 1.56, "work_function_eV": [4.64, 3.06], "mean_tensile_surface_stress_averaged_over_directions_N_per_m": 0.8, "outer_atoms_move_out_from_slab_middle_A": [{"Al": -0.12, "Si": -0.08}, {"Al": {"least": -0.28, "greatest": -0.07}}], "moment_within_spheres_of_topmost_atoms_μB": [{"U": 2.25}, {"U": 2.5}], "their_moment_within_spheres_in_the_crystal_μB": [{"U": 1.94}, {"U": 1.94}]}, "structure": {"cell": {"a": 8.375, "c": 16.698}, "sites": [["U", "16m", 0.2442, 0.2442, 0.1169], ["Al", "4e", 0, 0, 0.3751], ["Al", "8g", 0, 0.5, 0.1267], ["Al", "16n", 0, 0.2465, 0.2533], ["Si", "4e", 0, 0, 0.144], ["Si", "8i", 0.2848, 0, 0], ["Si", "8j", 0.2359, 0.5, 0]], "relaxed_in": "r²SCAN", "starting_structure": "a measured one from the Crystallography Open Database", "slab": {"atoms": 64, "thickness_A": 15.0, "surface_cell": {"a": 8.38, "b": 10.24, "gamma": 114.1}}}, "ground_state": {"method": "r²SCAN", "program": "dft", "energy_above_hull_meV_per_atom": 3, "magnetic_order": "antiferromagnetic"}, "notes_on_the_results": {"notes": ["Those differ slightly, which adds to the error of any difference between the runs, and can by itself fail a check.", "Relaxing forms new Al–Si bonds of 2.96 Å in place of severed ones.", "Another cut of this face gives 1.36 J/m².", "The remaining notes are on the crystal's structure and ground state.", "The ground state's moments on uranium are the spins alone, without the orbital moments that spin–orbit coupling brings. The real moments on uranium, and their order, may be quite different, and in many such metals they vanish."]}, "run_times": {"this_property": ["The learned potential PET-OMat, first guess at the structure, which DFT may not use (32 atoms): 12 s on 4 vCPUs (AMD EPYC).", "The learned potential PET-OMat, screening and relaxations of candidate slabs, 4 runs: from 93 s (at most 96 atoms, 1 face) to 4.3 min (at most 96 atoms, 7 faces) on 16 vCPUs, summing to 10 min.", "r²SCAN relaxation in a fixed cell, 5 runs (spin-polarised, cell with vacuum): from 5.5 min (64 atoms, 25 k-points, 10 steps) to 26 min (64 atoms, 20 k-points, 11 steps) on 16 vCPUs (AMD EPYC), summing to 73 min.", "r²SCAN single point, 7 runs (spin-polarised): from 4.3 min (32 atoms, 392 k-points) to 17 min (96 atoms, 30 k-points, cell with vacuum) on 16 vCPUs (AMD EPYC), summing to 59 min.", "r²SCAN single point, with its SCF unconverged (64 atoms, 42 k-points, spin-polarised, cell with vacuum): 2.0 h on 16 vCPUs (AMD EPYC).", "r²SCAN single point (64 atoms, 42 k-points, spin-polarised, cell with vacuum): 4.1 h on 32 vCPUs (Intel Xeon).", "Together these used 201 vCPU-hours.", "These runs were for 5 cuts of its faces together."]}}